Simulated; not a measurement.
{"formula": "AuZn", "space_group": "Pm-3m", "property": "plasma frequency and Fermi velocity", "method": {"name": "r²SCAN", "program": "The DFT code and BoltzTraP2 26.3.1", "known_error": "In our tests on 28 metals, its plasma frequencies missed the measured ones by 13% in the median and were mostly too high, most of all in the magnets Fe and FeSn, at 1.7 and 2.6 times the measured."}, "notes": ["BoltzTraP2 interpolated the bands from 231 irreducible k-points. The sums over the Fermi surface are at 300 K, without spin–orbit coupling. The plasma frequency is Drude's, unscreened. All electrons are taken to have one mean free path λ, which isn't calculated. Correlations that make electrons heavier are left out.", "The remaining notes are on the crystal's structure and ground state.", "A real form can lie above another if it is made at high pressure or temperature. DFT can also misrank two forms, as r²SCAN puts rutile above anatase, and hcp Co above bcc."], "structure": {"cell": {"a": 3.148}, "sites": [["Au", "1a", 0, 0, 0], ["Zn", "1b", 0.5, 0.5, 0.5]], "relaxed_in": "r²SCAN", "starting_structure": "a measured one from the Crystallography Open Database"}, "values": {"plasma_frequency_eV": 9.66, "rms_fermi_velocity_1e5_m_per_s": 15.7, "resistivity_times_mean_free_path_1e-16_ohm_m2": 8.26}, "ground_state": {"method": "r²SCAN", "program": "dft", "energy_above_hull_meV_per_atom": 10, "magnetic_order": "none"}, "notes_on_the_results": {"notes": ["The remaining notes are on the crystal's structure and ground state.", "The crystal lies 10 meV per atom above another structure of this formula, one built by analogy with a form of AuBe, in space group P2_13."]}, "run_times": {"this_property": ["r²SCAN single point with band energies, 3 runs (2 atoms, 1,372 k-points): from 2 s (bands at 110 k-points) to 2 s (bands at 320 k-points) on 4 vCPUs (AMD EPYC), summing to 6 s.", "BoltzTraP2, band interpolation and Boltzmann transport, 2 runs (2 atoms, 2 bands): 6 s (110 irreducible k-points) and 6 s (231 irreducible k-points) on 4 vCPUs (AMD EPYC).", "Together these used 72 vCPU-seconds."]}}